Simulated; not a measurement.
{"formula": "Li4Al3Si3O12Cl", "space_group": "P-43n", "property": "lattice thermal conductivity", "of": {"temperature_K": 300}, "method": {"name": "the phonons' Boltzmann equation with three-phonon, four-phonon and isotope scattering, and wave-like tunnelling between branches, on forces from r²SCAN", "program": "The DFT code, phono3py 4.13 and FourPhonon 1.3, with our own scripts for the force constants", "known_error": "In our test of r²SCAN near 300 K on 44 crystals that are bonded in three dimensions, it lay typically 13% above single crystals' measured values and 50% above polycrystals', and one in ten was off by a factor of 2."}, "notes": ["The crystal is taken as perfectly ordered, and any mixing of its elements on one kind of site, as in a solid solution, would usually lower the conductivity, and greatly if their masses differ widely.", "The conductivity is a mean over directions, for the perfect lattice as it is at 0 K, whether or not that survives to this temperature.", "The force constants were fitted to the forces in 32 randomly displaced supercells, with Born charges found by perturbation theory with r²SCAN.", "The strongest bonds set the cubic forces' share, which says little of a loosely held atom.", "The carriers' medians are weighted by the heat that each mode carries, and that of the free path needn't be the product of the other two. These medians follow whichever modes still carry the heat, so more scattering can raise them.", "Branches are counted from the lowest at each wavevector.", "The phonons' mesh has 125 wavevectors, and a listed mode's share of the heat is that of all its equivalent wavevectors together. The modes nearest Γ also stand for the longer waves that the mesh misses, so their shares, and those of the lowest frequencies, depend on the mesh.", "Tunnelling between branches is in the conductivity, and is left out of the shares of the heat and of the medians.", "Wavevectors q are in the reciprocal axes of the conventional cell.", "The remaining notes are on the crystal's structure and ground state.", "The gap in r²SCAN is typically 20 to 30% too narrow, by our tests."], "structure": {"cell": {"a": 8.425}, "sites": [["Li", "8e", 0.1743, 0.1743, 0.1743], ["Al", "6c", 0.25, 0.5, 0], ["Si", "6d", 0.25, 0, 0.5], ["O", "24i", 0.0927, 0.3683, 0.6433], ["Cl", "2a", 0, 0, 0]], "relaxed_in": "r²SCAN", "starting_structure": "a calculated one from the Materials Project"}, "values": {"conductivity_W_per_m_K": 8.1, "isotopically_pure_conductivity_W_per_m_K": 8.1, "conductivity_in_100_nm_grains_W_per_m_K": 4.4, "frequency_below_which_heat_is_carried_in_100_nm_grains_cm-1": {"50%": 74, "90%": 215}, "percent_of_heat_by_the_lowest_three_branches_in_100_nm_grains": 70, "lattice_thermal_diffusivity_mm2_per_s": 3.9, "isochoric_heat_capacity_MJ_per_m3_K": 2.09, "heat_carriers": {"median_free_path_nm": 75, "median_speed_km_per_s": 3.7, "median_lifetime_ps": 20, "percent_of_heat_capacity_that_carries_half_the_heat": 0.56}, "frequency_below_which_heat_is_carried_cm-1": {"50%": 50, "90%": 141}, "percent_of_heat_by_frequency_cm-1": {"0 to 50": 50, "50 to 75": 21, "75 to 100": 15, "100 to 125": 1, "125 to 150": 3, "150 to 175": 1, "175 to 200": 2, "200 to 225": 1, "over 225": 5}, "percent_of_heat_by_branch": {"1": 38, "2": 35, "3": 11, "4": 2, "5": 1, "6": 0, "7 to 138": 13}, "modes_that_carry_the_most_heat": [{"branch": 1, "at": "q = (1/5, 0, 0)", "equivalent_wavevectors": 6, "frequency_cm-1": 34, "speed_km_per_s": 4.2, "lifetime_ps": 82, "percent_of_heat": 12.3}, {"branch": 2, "at": "q = (1/5, 0, 0)", "equivalent_wavevectors": 6, "frequency_cm-1": 34, "speed_km_per_s": 4.2, "lifetime_ps": 82, "percent_of_heat": 12.3}, {"branch": 2, "at": "q = (1/5, 1/5, 0)", "equivalent_wavevectors": 12, "frequency_cm-1": 49, "speed_km_per_s": 4.0, "lifetime_ps": 35, "percent_of_heat": 7.9}, {"branch": 1, "at": "q = (1/5, 1/5, 0)", "equivalent_wavevectors": 12, "frequency_cm-1": 37, "speed_km_per_s": 3.3, "lifetime_ps": 48, "percent_of_heat": 7.2}, {"branch": 1, "at": "q = (2/5, 1/5, 0)", "equivalent_wavevectors": 24, "frequency_cm-1": 63, "speed_km_per_s": 3.7, "lifetime_ps": 20, "percent_of_heat": 6.1}, {"branch": 2, "at": "q = (2/5, 1/5, 1/5)", "equivalent_wavevectors": 24, "frequency_cm-1": 75, "speed_km_per_s": 3.5, "lifetime_ps": 15, "percent_of_heat": 3.9}, {"branch": 3, "at": "q = (1/5, 1/5, 0)", "equivalent_wavevectors": 12, "frequency_cm-1": 76, "speed_km_per_s": 6.5, "lifetime_ps": 6.5, "percent_of_heat": 3.8}, {"branch": 3, "at": "q = (1/5, 0, 0)", "equivalent_wavevectors": 6, "frequency_cm-1": 50, "speed_km_per_s": 6.2, "lifetime_ps": 12, "percent_of_heat": 3.6}], "heat_capacity_weighted_anharmonic_linewidth_percent_of_frequency": 1.8, "cubic_forces_at_classical_thermal_displacements_percent_of_harmonic": 14, "four_phonon_percent_of_heat_carrying_phonons_scattering": 8, "tunnelling_percent_of_conductivity": 8}, "ground_state": {"method": "r²SCAN", "program": "dft", "energy_above_hull_meV_per_atom": 5, "magnetic_order": "none"}, "notes_on_the_results": {"notes": ["The conductivity would be 9% higher without four-phonon scattering, and unchanged in the relaxation-time approximation.", "Our own correction for the longest sound waves, which phono3py's mesh samples poorly, gives 19% of the conductivity.", "The grains' walls are taken to scatter every phonon. The conductivity in grains includes 0.67 W/(m K) of tunnelling, which was calculated again with the walls' scattering added to the modes' widths.", "Tunnelling isn't calculated again for the mean values without four-phonon scattering and with one isotope of each element, but is held at 0.68 W/(m K).", "By the fitted force constants, the lowest optical mode at Γ is 105 cm⁻¹, with 94% of its kinetic energy on Cl; and the lowest mode of the waves that double the cell, at X, is 80 cm⁻¹, moving the atoms mostly across the wavevector, with 43% of its kinetic energy on O, 20% on Cl, 19% on Si and 14% on Al. A mode can be low because its atoms are heavy, so these shares needn't show which atom is held most loosely.", "A separate calculation of its harmonic spectrum, by frozen waves, found no imaginary mode at its own wavevectors."]}, "run_times": {"this_property": ["Drawing of randomly displaced supercells: 3 s on 4 vCPUs (AMD EPYC).", "r²SCAN single point, 36 runs: from 6 s (138 atoms, 1 k-point) to 96 s (230 atoms, 4 k-points) on 16 vCPUs (AMD EPYC), summing to 10 min.", "r²SCAN DFPT permittivity and Born charges with their ground state (46 atoms, 3×3×3 k-mesh, further k-points of its own for the field's response): 21 s on 16 vCPUs (AMD EPYC).", "phono3py and FourPhonon, phonon Boltzmann transport with three-phonon scattering and randomly sampled four-phonon processes, after a fit of force constants to given forces (46 atoms, 125 three-phonon q-points): 3.2 min on 16 vCPUs (AMD EPYC).", "Together these used 3.6 vCPU-hours."]}}